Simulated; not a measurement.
{"formula": "Cu3Fe4CmO12", "space_group": "Im-3", "property": "refractive index and optical absorption", "method": {"name": "r²SCAN+U by independent particles, moved to HSE06's gap, without excitons, local fields, phonons or spin–orbit coupling", "program": "dft", "known_error": "We have no test on magnets, and in our tests on 54 other crystals with direct gaps over 1.2 eV, it missed the refractive index measured below the gap by 3% on average."}, "notes": ["The onsets share the error of HSE06's gap. We have no test on such magnets, and in our tests on four magnetic dioxides of actinides HSE06 missed the measured gap by 0.3 eV on average.", "The remaining notes are on the crystal's structure and ground state.", "Nearly all the compounds of Cm from which the hull is built are copies of like elements' compounds, so a missing competing phase is likelier than usual.", "r²SCAN binds monovalent Cu in oxides too weakly against divalent Cu and the metal, by about 0.1 eV for each Cu atom in our test against measurement. So it makes Cu₂O unstable against CuO and Cu, though the real one is stable.", "In our tests on oxides, the gap in r²SCAN with a U missed measured ones by 0.5 eV on average, and was about as often too wide as too narrow.", "With spin–orbit coupling a gap in r²SCAN+U is usually too narrow, so it needn't be nearer the real one than the gap without.", "r²SCAN+U can choose the wrong magnetic order, or give one to a crystal that really has none."], "caution": "Some of these results are doubtful; see the notes after them.", "structure": {"cell": {"a": 7.397}, "sites": [["Cu", "6b", 0, 0.5, 0.5], ["Fe", "8c", 0.25, 0.25, 0.25], ["Cm", "2a", 0, 0, 0], ["O", "24g", 0, 0.166, 0.3107]], "relaxed_in": "r²SCAN+U (U = 2.5 eV on Fe)", "starting_structure": "a guess, made by putting other elements into another crystal's structure, with its cell estimated from like compounds, by learned potentials and a fit to DFT's volumes"}, "values": {"refractive_index_at_long_wavelengths": 2.85, "electronic_permittivity": 8.14, "refractive_index_at_589_nm": 4.2, "abbe_number": null, "onset_of_direct_absorption_at_1_per_μm_eV": 2.08, "onset_above_band_gap_eV": 0.0, "onset_of_direct_absorption_at_10_per_μm_eV": 2.15, "direct_absorption_at_589_nm_per_μm": 4.5, "efficiency_of_an_ideal_solar_cell_0.5_μm_thick_by_direct_absorption_percent": 21.1}, "ground_state": {"method": "r²SCAN+U", "program": "dft", "energy_above_hull_meV_per_atom": 8, "magnetic_order": "antiferromagnetic"}, "notes_on_the_results": {"notes": ["Every transition is moved up by 1.08 eV, which makes the least direct gap 2.08 eV, as in HSE06. That is also its band gap.", "The transition across r²SCAN+U's least direct gap is weak: its Kane energy 2|p|²/m is 0.03 eV, as a mean over polarisations. Several states lie at each end, and the Kane energy is summed over those at one end. The first transition at that point whose mean Kane energy is 1 eV or more lies 1.83 eV higher. But absorption is strong just above that gap, so the transition across the least direct gap doesn't describe the edge.", "Up to 9 eV, the mean ε₂, smoothed by 0.1 eV, has peaks of 15 at 2.5 eV, 6.7 at 4.2 eV and 11 at 5.2 eV.", "Light of 589 nm lies above the direct gap, so the index there is the real part of a complex one, which we haven't tested and which can change fast with the wavelength. The index doesn't rise from 656 nm to 486, where it is 3.49 and 3.14, so it has no Abbe number.", "Sunlight (AM1.5G) offers 12.9 mA/cm² above the band gap of 2.08 eV, of which a film 500 nm thick on a mirror, with no reflection at its front, absorbs 12.9. With only the radiative loss of a perfect absorber with that gap, a film's efficiency would be 21.1%. That is as uncertain as the absorption near the edge.", "The shift exceeds the gap that it corrects, so the strength of the absorption near the edge is uncertain. Where that absorption is strong, the index is uncertain too, even at long wavelengths. In a magnet one shift for all transitions is crude, and those within an ion's own shell, which colour many such crystals, are missing. If p, d or f levels of Cm form a band edge, spin–orbit coupling mixes them, which can brighten a weak or forbidden transition, though not one that parity forbids. r²SCAN+U misplaces the f levels of Cm, so the transitions from or to them are unreliable.", "Spin–orbit coupling, which is left out, narrows the band gap by an estimated 0.26 eV, and may move the onsets by as much. The absorption at 589 nm could then be much stronger.", "The remaining notes are on the crystal's structure and ground state.", "The ground state's band edges weren't searched for again with spin–orbit coupling, so its gap with that may be too wide."]}, "run_times": {"this_property": ["HSE06 single point with band energies (40 atoms, 3×3×3 k-mesh, bands at 8 k-points, spin-polarised): 12 min on 32 vCPUs (Intel Xeon).", "r²SCAN+U single point with independent-particle optics, 2 runs (40 atoms, 5×5×5 k-mesh, spin-polarised): 2.3 min (1 k-point for the optics, 113 empty bands) and 27 min (162 empty bands, k·p interpolation between the k-points) on 16 vCPUs (Intel Xeon).", "Together these used 14 vCPU-hours."]}}